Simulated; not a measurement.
{"formula": "NaAg2ThCl8", "space_group": "P2/m", "property": "magnetic ground state among collinear orders", "method": {"name": "r²SCAN+rVV10", "program": "dft", "known_error": "On insulators without a U in our tests, it told rightly whether a magnet has a net moment or is an antiferromagnet in 124 of 135, missed measured ordered moments by 0.4 μB on average, and gave an order to 9 of 22 that really have none. Its competing phases and elements may have used any of our builds. Put on one zero, their energies agreed within 0.13 meV per atom in nine of ten, but about one magnetic run in fifty ended in another state."}, "notes": ["The moments are spins alone, and a site's is that within a sphere whose radius is about 0.4 of its atom's shortest bond.", "A label such as Cl1 counts that element's sites, in the structure's order.", "The values with spin–orbit coupling rest on a further run, with no atom moved and the spins started along c. All the others leave it out."], "caution": "Some of these results are doubtful; see the notes after them.", "structure": {"cell": {"a": 6.144, "b": 7.857, "c": 6.584, "beta": 94.36}, "sites": [["Na", "1a", 0, 0, 0], ["Ag", "2l", 0.5, 0.2321, 0.5], ["Th", "1b", 0, 0.5, 0], ["Cl", "2m", 0.2516, 0, 0.3588], ["Cl", "2n", 0.2714, 0.5, 0.3551], ["Cl", "4o", 0.2424, 0.2572, 0.8484]], "relaxed_in": "r²SCAN+rVV10", "starting_structure": "a calculated one from the Alexandria database"}, "values": {"magnetic_order": "antiferromagnetic", "kind_of_order_is_decided_in_this_method": false, "net_moment_μB_per_formula_unit": 0.0, "site_moments_μB": {"Ag": [0.22, -0.22], "Cl1": [0.16, -0.16], "Cl2": [0.07, -0.07]}, "with_spin_orbit": {"sizes_of_spin_moments_μB": {"Ag": 0.22, "Cl": {"from": 0.0, "to": 0.16}}}, "without_it_on_the_same_k_points": {"sizes_of_spin_moments_μB": {"Ag": 0.22, "Cl": {"from": 0.0, "to": 0.16}}}, "list_of_orders": [{"order": "the ground state's order (spins opposed in none of the Ag–Ag pairs at 3.65 Å, all at 6.14 Å and none at 6.58 Å)", "energy_meV_per_magnetic_atom": -0.4}, {"order": "spins opposed in none of the Ag–Ag pairs at 3.65 Å, all at 6.14 Å and all at 6.58 Å", "energy_meV_per_magnetic_atom": -0.2}, {"order": "spins opposed in none of the Ag–Ag pairs at 3.65 Å, none at 6.14 Å and all at 6.58 Å", "energy_meV_per_magnetic_atom": -0.1}, {"order": "parallel spins", "energy_meV_per_magnetic_atom": 0}, {"order": "spins opposed in all of the Ag–Ag pairs at 3.65 Å, all at 6.14 Å and all at 6.58 Å", "energy_meV_per_magnetic_atom": 5.6}]}, "ground_state": {"method": "r²SCAN+rVV10", "program": "dft", "energy_above_hull_meV_per_atom": 73}, "notes_on_the_results": {"notes": ["By their coarse meshes of k-points, the list's energies can be several meV off.", "The magnetic order is undecided, since the lowest states are too close to rank with confidence. One of them has a net moment of 1.0 μB per formula unit, and the values are for another. Spins are parallel out to 4.21 Å, and opposed in all of the Ag–Ag pairs at 6.14 Å and in none at 6.58 Å. The spins form alternating (100) layers, 6.1 Å apart.", "This is the lowest state found from 18 collinear starts. The list's distances and energies, per Ag, are from rougher runs with fewer k-points, on the structure relaxed from parallel spins. With the full k-points, and relaxed only where that promised a gain, this state lies 0.4 meV per Ag below parallel spins. Relaxing this order promised next to no gain, so its structure is the one to which the parallel start relaxed. The list leaves out further states, from +5.7 up.", "In r²SCAN+rVV10, a gap as narrow as this crystal's is often half the real one, or less."]}}